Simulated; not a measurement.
{"property": "core-level binding energies and their shifts (XPS)", "surface": "hydroxylated monoclinic HfO₂(-111), with 2.3 terminal OH, 2.3 bridging OH and 2.3 H₂O per nm²", "species": "What this step leaves on the surface.", "step": "First ligand exchange, on hydroxylated monoclinic HfO₂(-111), with 2.3 terminal OH, 2.3 bridging OH and 2.3 H₂O per nm²: InMe₃ binds at O–H and loses Me as CH₄", "equation": "O–H* + InMe₃ → O–InMe₂* + CH₄", "notation": "A star marks what is bound to the surface. Me is methyl.", "molecules": ["InMe₃, trimethylindium (TMIn)", "CH₄, methane"], "structure_from": "r²SCAN+rVV10 in our DFT code relaxed it, after a search with a learned potential. In that functional the step's energy is -2.26 eV, where a negative one is downhill. That doesn't show that the step occurs, and the product may have lower forms.", "series": ["Core levels after a step on several surfaces: InMe₃ binds at X–H and loses Me as CH₄, changing the surface", "Core levels after a step on hydroxylated monoclinic HfO₂(-111), with 2.3 terminal OH, 2.3 bridging OH and 2.3 H₂O per nm²: MMe₃ binds at O–H and loses Me as CH₄, changing the central atom M"], "slab": "The slab was cut from the bulk crystal, with 3 trilayers, of which the lowest is held. Water was partly split on it, at places that were sought with the learned potential PET-MAD and ranked in r²SCAN+rVV10. Its back has the same ending, which is held too. Here its cell has 84 O, 36 Hf, 29 H, In and 2 C in all, on 1.31 nm², which makes 0.76 of the added species per nm².", "definition": "A binding energy is the energy that takes one electron out of that atom's core shell, with the other electrons relaxed and the nuclei held, as in the main line of an X-ray photoelectron spectrum (XPS). It counts from the clean face's vacuum level, with the substrate's own lines held where they are on the clean face, as spectra are aligned in practice. A measured spectrum counts from the sample's Fermi level, and so lies several eV lower, so it's the distances between the lines here, the substrate's included, that compare with one. A shift is this line less the other, so that a positive one is a higher binding energy. Its initial-state part is the change in the depth of the shell's Kohn–Sham level without a hole, and its final-state part is the rest, which is negative where the hole is better screened. Satellites, multiplets and vibrations are left out.", "method": "Plane-wave PAW DFT in VASP 6.6.1, in r²SCAN, HSE06 and PBEsol, all on that one structure, with a cutoff of 450 eV, real-space projectors, Gaussian smearing of 0.05 eV, the Γ point, and the Coulomb kernel cut off across the vacuum. The PAW files are O, Hf_sv_GW, H, In_d and C. Each energy is the difference of two self-consistent total energies, with and without the hole (ΔSCF). The hole is spherical and has no spin, and the rest of the core is frozen. The runs have no spin. The electron leaves the slab. Our own classical correction turns the thin slab, with a hole in every cell, into a thick solid with one hole. It treats the hole as a charge in a layered dielectric (after Komsa and Pasquarello, Phys. Rev. Lett. 110, 095505, 2013), whose permittivity is the slab's own answer to a field in r²SCAN. With a hole the bands' fillings are held, with few or no empty bands, so VASP's warnings of too few bands and of their order are expected. The energy is minimised until a step gains under 3 meV, or for at most 16 steps (twice, if those still gain over 30), in PBEsol from the ground state's orbitals, and then in each other functional from the last one's. That aims at the state which grows out of the ground state, though where the hole pulls an empty level down, electrons can drift into it. Charges are Bader's, from critic2, and count the hole's own. They're only a rough guide to a shift, since a hole makes its atom's basin swell, and the border between two atoms of one element moves easily. So a species' gain of Bader electrons overstates what the hole draws from the slab, most of all where its atom is bonded to the surface. A bond here is a distance within about 0.4 Å of the sum of two covalent radii.", "scale": "The calculation gives only differences, so each functional is made to match one measured line of each element, which no shift depends on: In 3d5/2 at 443.9 eV from the Fermi level in indium (as given by the X-Ray Data Booklet), with HSE06 made to match r²SCAN on InMe3 gas instead; C 1s at 290.84 eV in CH4 gas (as given by Wang and Chong, 2025); O 1s at 539.9 eV in H2O gas (as given by Ozaki et al., 2016); Hf 4f7/2 at 14.2 eV from the Fermi level in hafnium (as given by the X-Ray Data Booklet), with HSE06 made to match r²SCAN on HfCl4 gas instead. ", "known_errors": "Our lab check was on OH, water and small molecules on oxides, half of them on TiO₂. r²SCAN missed 14 measured shifts between two lines of one element in one sample by 0.30 eV on average, or 11% of their mean size (HSE06 by 0.31 eV and PBEsol by 0.29 eV), and by 1.1 at most, and had the right sign in 14 of the 14 of 0.2 eV or more. It missed 4 distances between lines of unlike elements by 0.34 eV on average, or 0.16% (HSE06 by 0.26 eV and PBEsol by 0.53 eV), and by 0.5 at most. That met our own marks. It had no case like this one, with such a species on this sort of substrate, so these values' errors may be larger. The scale of In and Hf is set in a metallic crystal, and carries over to other materials less well. On such scales r²SCAN's binding energies of gases were off from measurements by -0.1 to +0.1 eV for Sn, -1.2 to -0.3 eV for Ti, -1.1 to -0.3 eV for Cr, +0.3 to +0.4 eV for Fe and +0.2 to +0.9 eV for Co (at most 0.3%), and no other element was tested. A distance between such a line and another element's has that error too, and shifts between like compounds should be surer. On the molecules by which we chose the PAW files, r²SCAN's shifts differed on average from those of all-electron PySCF, whose whole core relaxes, by 0.04 eV for In (2%; 3 molecules; 0.08 eV in the final-state part alone), 0.05 eV for C (1%; 10 molecules; 0.03 eV in the final-state part alone), 0.03 eV for O (2%; 8 molecules; 0.05 eV in the final-state part alone) and 0.04 eV for Hf (2%; 3 molecules; 0.25 eV in the final-state part alone). In tests on a few insulators and semiconductors, a line moved by 0.03 eV on average and 0.16 at most with the holes twice as far apart, at the same coverage (21 holes, in PBEsol); by 0.03 eV on average and 0.10 at most with a thicker slab (9 holes, in PBEsol); by 0.01 eV on average and 0.08 at most with a finer k-mesh (15 holes, in PBEsol); by 0.03 eV on average and 0.13 at most with a cutoff of 600 eV and exact projectors (9 holes, in r²SCAN). Between our thin slabs of one compound, the distance of the substrate's own lines from each other varies by up to about 0.4 eV (0.7 in SrTiO₃). No shift of a surface species from a free molecule was checked against measurements, and such a one also has the error of the face's vacuum level. The lines are for this coverage, and include the field of the species in the other cells. In three PBEsol tests outside metals, a quarter of the coverage moved a line by 0.14 to 0.37 eV, or 14 to 27% of the species' change to the vacuum level. A line also depends on its structure: bonds 0.02 Å shorter moved one molecule's Hf 4f by 0.22 eV.", "doubts_on_the_structure": ["Each line's atom is described by its bonds in the structure that was used."], "substrate": {"about": "Its own lines are of a hole on one atom near the clean slab's middle, which is only 5 Å under its outermost atoms, moved by their initial-state shifts to the mean of that element's atoms there.", "binding_energy_eV": {"Hf 4f7/2": {"r²SCAN": 20.85, "HSE06": 20.83, "PBEsol": 20.5}, "O 1s": {"r²SCAN": 534.74, "HSE06": 534.72, "PBEsol": 534.89}}, "standard_deviation_of_those_atoms'_levels_in_r²SCAN_eV": {"Hf": 0.04, "O": 0.27}, "electronic_permittivity_in_the_slab's_middle_in_r²SCAN": 4.5, "change_of_the_vacuum_level_from_the_clean_face's_in_r²SCAN_eV": -0.1}, "lines": [{"line": "In 3d5/2", "atom": "In1", "which_is": "In in C2H6In, bonded to 2 C, and to 2 O of the surface", "atoms_like_it_with_itself": 1, "bond_lengths_ang": {"C": [2.15, 2.16], "surface O": [2.14, 2.21]}, "height_over_the_clean_face's_outermost_heavy_atom_ang": 1.2, "binding_energy_eV": {"r²SCAN": 449.45, "HSE06": 449.48, "PBEsol": 449.38}, "shifts": [{"from": "free InMe3's In bonded to 3 C", "eV": {"r²SCAN": -1.05, "HSE06": -1.02, "PBEsol": -1.12}, "initial-state_part_in_r²SCAN_eV": -0.03, "final-state_part_in_r²SCAN_eV": -1.02}], "in_r²SCAN": {"bader_charge_without_and_with_the_hole_e": [1.44, 1.84], "species'_gain_of_bader_electrons_with_the_hole": 0.21, "correction_for_the_hole's_images_already_included_eV": 2.84}}, {"line": "C 1s", "atom": "C2", "which_is": "C in C2H6In, bonded to 3 H and In", "atoms_like_it_with_itself": 2, "bond_lengths_ang": {"H": [1.09, 1.09, 1.09], "In": [2.15]}, "height_over_the_clean_face's_outermost_heavy_atom_ang": 2.5, "binding_energy_eV": {"r²SCAN": 288.75, "HSE06": 288.81, "PBEsol": 288.83}, "shifts": [{"from": "free InMe3's C bonded to 3 H and In", "eV": {"r²SCAN": -0.6, "HSE06": -0.57, "PBEsol": -0.64}, "initial-state_part_in_r²SCAN_eV": 0.25, "final-state_part_in_r²SCAN_eV": -0.85}], "in_r²SCAN": {"bader_charge_without_and_with_the_hole_e": [-0.35, -1.18], "species'_gain_of_bader_electrons_with_the_hole": 0.13, "range_of_the_like_atoms'_initial-state_shifts_from_this_one_eV": [0.0, 0.16], "correction_for_the_hole's_images_already_included_eV": 3.03}}, {"line": "O 1s", "atom": "O3", "which_is": "surface O bonded to H and Hf, and to In of the species", "atoms_like_it_with_itself": 1, "bond_lengths_ang": {"H": [0.97], "Hf": [2.16], "species In": [2.14]}, "height_over_the_clean_face's_outermost_heavy_atom_ang": 0.0, "binding_energy_eV": {"r²SCAN": 536.15, "HSE06": 536.13, "PBEsol": 536.15}, "shifts": [{"from": "the substrate's own line", "eV": {"r²SCAN": 1.41, "HSE06": 1.4, "PBEsol": 1.27}, "initial-state_part_in_r²SCAN_eV": 0.41, "final-state_part_in_r²SCAN_eV": 1.0}], "in_r²SCAN": {"bader_charge_without_and_with_the_hole_e": [-1.32, -0.84], "correction_for_the_hole's_images_already_included_eV": 2.65}}, {"line": "O 1s", "atom": "O4", "which_is": "surface O bonded to H and Hf, and to In of the species", "atoms_like_it_with_itself": 1, "bond_lengths_ang": {"H": [0.97], "Hf": [2.17], "species In": [2.21]}, "hydrogen_bonds": ["accepted from O, 2.03 Å from the H"], "height_over_the_clean_face's_outermost_heavy_atom_ang": -0.3, "binding_energy_eV": {"r²SCAN": 536.39, "HSE06": 536.37, "PBEsol": 536.39}, "shifts": [{"from": "the substrate's own line", "eV": {"r²SCAN": 1.65, "HSE06": 1.65, "PBEsol": 1.51}, "initial-state_part_in_r²SCAN_eV": 0.79, "final-state_part_in_r²SCAN_eV": 0.86}], "in_r²SCAN": {"bader_charge_without_and_with_the_hole_e": [-1.33, -0.84], "correction_for_the_hole's_images_already_included_eV": 2.62}}], "agreement_of_the_functionals": {"shifts_whose_sign_they_agree_on": 4, "shifts_whose_sign_they_disagree_on": 0, "their_mean_span": "0.12 eV, or 10% of the shifts' mean size"}, "clean_face's_top_atoms'_binding_energies_in_r²SCAN_eV": ["O bonded to 2 H and Hf, 0.0 Å deep: 537.98", "O bonded to H and Hf, 0.3 Å deep: 535.97", "O bonded to H and 2 Hf, 1.0 Å deep: 536.33", "O bonded to 3 Hf, 1.7 Å deep: 534.41", "O bonded to 4 Hf, 3.0 Å deep: 535.10", "O bonded to 3 Hf, 2.3 Å deep: 534.28"], "structure": {"about": "In Å, with z along the outward normal. The atoms with lines are numbered, and the rest of the species and the slab's nearest atoms follow.", "cell_ang": [[11.87, 0.0, 0.0], [-4.945, 11.033, 0.0], [0.0, 0.0, 25.0]], "atoms": ["In1 0.00 0.00 0.00", "C2 1.25 1.23 1.25", "O3 -1.06 1.39 -1.23", "O4 1.51 -0.57 -1.51", "C -1.42 -1.62 0.16", "H -1.89 -1.60 1.15", "H -0.97 -2.59 0.00", "H -2.22 -1.43 -0.57", "H 2.06 0.65 1.69", "H 1.67 2.02 0.64", "H 0.68 1.68 2.06", "H 2.41 -0.61 -1.14", "H -0.68 2.28 -1.14", "H 0.67 -2.40 -1.80", "Hf -1.44 1.23 -3.35", "Hf 1.69 -0.04 -3.61", "O -2.69 -0.40 -2.76", "O 0.13 -3.08 -2.22", "O -0.28 -0.59 -3.38", "O 3.73 -0.37 -2.91", "O -1.87 3.33 -2.96", "O 0.62 1.80 -3.46", "H -1.03 -5.22 -1.14", "Hf -1.56 -2.20 -3.27", "H -3.42 3.34 -1.02", "O 2.15 -2.01 -4.21", "H -4.09 -3.90 -0.99", "O -2.51 -4.07 -2.91", "O 0.75 4.34 -2.19"]}, "run_times": ["the ground state of a slab in VASP, in PBEsol and then r²SCAN and then HSE06, with its answer to a field (152 atoms): 4,687 s on 16 vCPUs (AMD EPYC).", "a core hole of a slab in VASP, in PBEsol and then r²SCAN and then HSE06, 4 runs (152 atoms): 2,238 to 4,058 s each on 16 vCPUs (AMD EPYC)."]}